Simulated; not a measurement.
{"material": "Fm-3m Co₂FeAl(111) on C2/m Ni₃Sn₄(20-1)", "family": "joints between two conductors", "design": {"substrate": "Ni3Sn4", "film": "Co2FeAl", "fit": 1}, "method": "One abrupt interface between two stoichiometric slabs in vacuum, at 0 K, with the film strained to the substrate. Indices are on the axes of each space group's standard setting. Each crystal was relaxed beforehand in r²SCAN+rVV10 in VASP. The learned potential PET-MAD ranked its faces and endings, and with D3 chose the arrangement, and but for magnetic metals and some other magnets set the film's thinning and inner displacements and each slab's far face, which DFT holds as they are. r²SCAN+rVV10 in our DFT code (PAW, 480 eV, dipole correction) relaxed up to 6 Å on each side of the interface, and the same atoms of each slab alone, for up to three pairs of endings. The values are those of the pair with the highest work of separation less the cost of its two cuts, which is the potential's less what the bare slabs gain in DFT.", "check_against_measurements": {"summary": "The works were compared with published values for 30 pairs. The 6 pairs of solid elements, whose values rest on estimated surface energies, were 0.27 J/m² off (root mean square), but the 24 of a metal on a carbide, nitride or boride, mostly measured as liquid drops and then raised by 28% (the median by which the solid metals' calculated surface energies exceed their liquids' measured surface tensions), were 1.3 J/m² too high on average, and their differences hardly beat predicting none (1.15 against 1.26 J/m²). The work functions of 41 faces, nearly all of elements, were 0.31 eV off, and 0.11 eV too low on average. Works between other compounds, and the distance, are unchecked. About a fifth of the library was added after this comparison: most of its magnets, ordered alloys and semimetals, every crystal of over 24 atoms, and those with Pr, Nd or a noble gas.", "properties": {"work of separation": {"bar": "missed, with an error in a change of 1.18 J/m², against a bar of 0.45 and 1.44 for predicting no change", "least_change_taken_as_resolved": "1.45 J/m²"}, "contact potential": {"bar": "missed, with an error in a change of 0.41 eV, against a bar of 0.30 and 0.82 for predicting no change", "least_change_taken_as_resolved": "0.45 eV"}}}, "warnings": ["Nothing tests how far the two crystals would react in time, or whether this interface could be grown. Other faces, endings or oxygen contents can give very different values."], "substrate": {"formula": "Ni3Sn4", "space_group": "C2/m", "lattice_lengths_A": [12.135, 4.041, 5.201], "face": "(20-1)", "cells_in_the_ending": 1, "outer_planes_before_relaxing": "Sn, Ni at 0.3 Å, Ni at 0.7 Å, Ni at 1.2 Å", "on_the_relaxed_bare_face": "each element's outermost atom lies at a depth of 0.0 Å for Sn and 0.5 Å for Ni", "bare_work_function_eV": 4.43}, "film": {"formula": "Co2FeAl", "space_group": "Fm-3m", "lattice_lengths_A": [5.644, 5.644, 5.644], "face": "(111)", "cells_in_the_ending": 1, "outer_planes_before_relaxing": "Co, Fe at 0.8 Å, Co at 1.6 Å, Al at 2.4 Å", "on_the_relaxed_bare_face": "each element's outermost atom lies at a depth of 0.0 Å for Co, 0.8 Å for Fe and 2.4 Å for Al", "note": "The lattice lengths are the unstrained crystal's, and the bare levels the strained film's.", "bare_work_function_eV": 4.06}, "fit": "4 cells of Co₂FeAl(111) on 2 of Ni₃Sn₄(20-1), with [10-1] along [010], in 55.6 Å² and 106 atoms; the film is strained by +1.2% and −0.5% in the plane and −0.4% along its normal", "values": {"work_of_separation_J_per_m2": 3.59, "shortest_distance_across_A": 2.33, "contact_potential_eV": -0.37}, "standard_errors": {"work_of_separation_J_per_m2": 0.25, "contact_potential_eV": 0.12}, "definitions": {"work_of_separation_J_per_m2": "The energy to part the interface into two relaxed slabs, with the film still strained.", "shortest_distance_across_A": "The shortest distance between an atom of the substrate and one of the film.", "contact_potential_eV": "The film's work function less the substrate's, on the bare faces that join.", "standard_errors": "Rough allowances for tied endings, a field in a slab, charge in r²SCAN's bands or a semimetal's gap on the k-mesh. They aren't statistical, and leave out the method's own error."}, "search": ["the learned potential PET-MAD, with D3's dispersion, relaxed 126 placings of 9 pairs of endings, and has a work of separation of 3.66 J/m² for this one", "Ni₃Sn₄ ends, before relaxing and in one cell of its face, in Sn, Ni at 0.3 Å, Ni at 0.7 Å, Ni at 1.2 Å", "Co₂FeAl ends, before relaxing and in one cell of its face, in Co, Fe at 0.8 Å, Co at 1.6 Å, Al at 2.4 Å", "the potential has no spin, and was given Ni in place of Co and Cr in place of Fe", "in the search, ferromagnetic Co₂FeAl kept its bulk's structure throughout"], "other_endings": ["in the same DFT with Ni₃Sn₄ ending in Sn, Sn at 1.3 Å, Ni at 1.7 Å, Ni at 2.1 Å (the cut goes through a plane of Sn₂, and leaves it partly filled, with Sn), which ranks 0.43 J/m² behind: contact potential −0.34 eV and work of separation 3.18 J/m², with a bare work function of 4.40 eV for Ni₃Sn₄ and Co–Ni nearest across (its joined cell's furthest atom, of Sn, moved 1.52 Å; less sure, for a rearranged joined cell)", "in the same DFT with Co₂FeAl ending in Fe, Co at 0.8 Å, Al at 1.6 Å, Co at 2.4 Å, which ranks 0.71 J/m² behind: contact potential −0.14 eV and work of separation 3.09 J/m², with a bare work function of 4.29 eV for Co₂FeAl and Fe–Ni nearest across (its joined cell's furthest atom, of Ni, moved 1.07 Å)", "another pair of endings ties with the first, in this ranking or in the potential's alone, so its values could have come first"], "bonding": "shortest distance across 2.33 Å (Co–Ni, the film's atom first); contacts within 1.17 times their covalent radii and 0.7 Å of both atoms' shortest: Co–Ni 21.6 per nm² at 2.33–2.70 Å, Co–Sn 18.0 per nm² at 2.45–2.72 Å, Fe–Ni 10.8 per nm² at 2.59–2.88 Å, Fe–Sn 7.2 per nm² at 2.89–2.91 Å", "structure": {"cell_A": [[4.041, 0.0, 0.0], [0.0, 13.759, 0.0], [0.0, 0.0, 38.4]], "symbols": "Sn Sn Sn Ni Ni Ni Sn Sn Sn Sn Ni Ni Ni Sn Sn Sn Sn Ni Ni Ni Sn Sn Sn Sn Ni Ni Ni Sn Sn Sn Sn Ni Ni Ni Sn Sn Sn Sn Ni Ni Ni Sn Al Co Fe Co Al Co Fe Co Al Co Fe Co Al Co Fe Co Al Co Fe Co Al Co Fe Co Al Co Fe Co Al Co Fe Co Al Co Fe Co Al Co Fe Co Al Co Fe Co Al Co Fe Co Al Co Fe Co Al Co Fe Co Al Co Fe Co Al Co Fe Co", "substrate_atoms": 42, "positions_from_the_learned_potential_A": [[2.02, 2.36, 6.61], [4.04, 4.74, 6.82], [2.02, 6.81, 8.18], [2.02, 4.16, 8.59], [2.02, 1.39, 8.94], [0.0, 5.6, 9.44], [0.0, 2.89, 9.57], [2.02, 5.07, 11.03], [2.02, 0.52, 11.3], [4.04, 2.7, 12.61], [2.02, 6.85, 12.94], [2.02, 4.15, 13.36], [1.96, 1.4, 13.78], [0.02, 5.6, 14.1], [3.89, 0.85, 15.45], [1.83, 3.22, 15.65], [0.08, 5.3, 17.13], [3.74, 2.76, 17.19], [3.39, 0.11, 17.87], [1.98, 4.21, 18.23], [1.27, 1.51, 18.57], [4.04, 9.24, 6.61], [2.02, 11.62, 6.82], [4.04, 13.69, 8.18], [0.0, 11.04, 8.59], [0.0, 8.27, 8.94], [2.02, 12.48, 9.44], [2.02, 9.77, 9.57], [0.0, 11.95, 11.03], [4.04, 7.4, 11.3], [2.02, 9.58, 12.61], [4.04, 13.73, 12.94], [0.0, 11.03, 13.36], [0.06, 8.27, 13.78], [2.0, 12.47, 14.09], [2.19, 7.75, 15.51], [0.19, 10.06, 15.64], [1.41, 12.24, 17.18], [2.38, 9.78, 17.25], [2.72, 7.02, 18.03], [3.17, 11.72, 18.91], [0.81, 8.42, 18.53], [3.09, 9.5, 31.79], [1.07, 8.36, 30.98], [1.07, 10.65, 30.17], [3.09, 9.5, 29.36], [1.07, 8.36, 28.55], [1.07, 10.65, 27.74], [3.09, 9.5, 26.93], [1.07, 8.36, 26.12], [1.07, 10.65, 25.3], [3.09, 9.5, 24.49], [1.07, 8.36, 23.68], [1.07, 10.65, 22.87], [3.09, 9.5, 22.06], [1.07, 8.36, 21.25], [1.07, 10.65, 20.44], [3.09, 9.5, 19.63], [1.07, 6.06, 31.79], [3.09, 4.92, 30.98], [3.09, 7.21, 30.17], [1.07, 6.06, 29.36], [3.09, 4.92, 28.55], [3.09, 7.21, 27.74], [1.07, 6.06, 26.93], [3.09, 4.92, 26.12], [3.09, 7.21, 25.3], [1.07, 6.06, 24.49], [3.09, 4.92, 23.68], [3.09, 7.21, 22.87], [1.07, 6.06, 22.06], [3.09, 4.92, 21.25], [3.09, 7.21, 20.44], [1.07, 6.06, 19.63], [3.09, 2.62, 31.79], [1.07, 1.48, 30.98], [1.07, 3.77, 30.17], [3.09, 2.62, 29.36], [1.07, 1.48, 28.55], [1.07, 3.77, 27.74], [3.09, 2.62, 26.93], [1.07, 1.48, 26.12], [1.07, 3.77, 25.3], [3.09, 2.62, 24.49], [1.07, 1.48, 23.68], [1.07, 3.77, 22.87], [3.09, 2.62, 22.06], [1.07, 1.48, 21.25], [1.07, 3.77, 20.44], [3.09, 2.62, 19.63], [1.07, 12.94, 31.79], [3.09, 11.79, 30.98], [3.09, 0.33, 30.17], [1.07, 12.94, 29.36], [3.09, 11.79, 28.55], [3.09, 0.33, 27.74], [1.07, 12.94, 26.93], [3.09, 11.79, 26.12], [3.09, 0.33, 25.3], [1.07, 12.94, 24.49], [3.09, 11.79, 23.68], [3.09, 0.33, 22.87], [1.07, 12.94, 22.06], [3.09, 11.79, 21.25], [3.09, 0.33, 20.44], [1.07, 12.94, 19.63]], "relaxed_positions_A": [[2.02, 2.36, 6.61], [4.04, 4.74, 6.82], [2.02, 6.81, 8.18], [2.02, 4.16, 8.59], [2.02, 1.39, 8.94], [0.0, 5.6, 9.44], [0.0, 2.89, 9.57], [2.02, 5.07, 11.03], [2.02, 0.52, 11.3], [4.04, 2.7, 12.61], [2.02, 6.85, 12.94], [2.02, 4.15, 13.36], [1.96, 1.42, 13.76], [0.01, 5.61, 14.12], [3.88, 0.88, 15.47], [1.83, 3.2, 15.68], [0.52, 5.41, 17.14], [3.68, 2.77, 17.3], [3.46, 0.08, 17.89], [2.83, 4.69, 18.84], [1.37, 1.48, 18.62], [4.04, 9.24, 6.61], [2.02, 11.62, 6.82], [4.04, 13.69, 8.18], [0.0, 11.04, 8.59], [0.0, 8.27, 8.94], [2.02, 12.48, 9.44], [2.02, 9.77, 9.57], [0.0, 11.95, 11.03], [4.04, 7.4, 11.3], [2.02, 9.58, 12.61], [4.04, 13.73, 12.94], [0.0, 11.03, 13.36], [0.05, 8.3, 13.76], [2.01, 12.49, 14.12], [2.17, 7.76, 15.47], [0.18, 10.08, 15.67], [1.47, 12.28, 17.13], [2.38, 9.62, 17.3], [2.57, 6.98, 17.9], [3.2, 11.55, 18.83], [0.61, 8.39, 18.61], [3.01, 9.32, 31.87], [0.99, 8.17, 31.06], [0.99, 10.47, 30.25], [3.01, 9.32, 29.44], [0.99, 8.17, 28.63], [0.99, 10.47, 27.82], [3.01, 9.32, 27.0], [0.99, 8.17, 26.19], [0.99, 10.47, 25.38], [3.0, 9.33, 24.56], [0.97, 8.19, 23.74], [0.94, 10.5, 22.94], [2.93, 9.34, 22.15], [0.88, 8.2, 21.27], [0.87, 10.53, 20.54], [2.77, 9.45, 19.75], [0.99, 5.88, 31.87], [3.01, 4.73, 31.06], [3.01, 7.03, 30.25], [0.99, 5.88, 29.44], [3.01, 4.73, 28.63], [3.01, 7.03, 27.82], [0.99, 5.88, 27.0], [3.01, 4.73, 26.19], [3.01, 7.03, 25.38], [1.0, 5.89, 24.56], [3.04, 4.75, 23.75], [3.0, 7.04, 22.92], [1.0, 5.91, 22.13], [3.06, 4.77, 21.27], [2.87, 7.04, 20.47], [0.85, 5.9, 19.67], [3.01, 2.44, 31.87], [0.99, 1.29, 31.06], [0.99, 3.59, 30.25], [3.01, 2.44, 29.44], [0.99, 1.29, 28.63], [0.99, 3.59, 27.82], [3.01, 2.44, 27.0], [0.99, 1.29, 26.19], [0.99, 3.59, 25.38], [3.02, 2.45, 24.56], [1.01, 1.31, 23.74], [1.05, 3.62, 22.94], [3.09, 2.46, 22.14], [1.11, 1.33, 21.27], [1.11, 3.66, 20.53], [3.25, 2.58, 19.74], [0.99, 12.76, 31.87], [3.01, 11.61, 31.06], [3.01, 0.15, 30.25], [0.99, 12.76, 29.44], [3.01, 11.61, 28.63], [3.01, 0.15, 27.82], [0.99, 12.76, 27.0], [3.01, 11.61, 26.19], [3.01, 0.15, 25.38], [0.98, 12.77, 24.56], [2.99, 11.63, 23.75], [3.03, 0.16, 22.91], [0.99, 12.79, 22.12], [2.97, 11.65, 21.27], [3.16, 0.16, 20.47], [1.14, 12.77, 19.67]], "largest_force_eV_per_A": 0.059}, "run_times": ["structure search with the learned potential PET-MAD and D3 (106 atoms): 293 s on 16 vCPUs (Intel Xeon).", "r²SCAN+rVV10 relaxation of a slab in our DFT code, 8 runs (42 to 106 atoms): 52 to 3,583 s each on 16 vCPUs (AMD EPYC, Intel Xeon).", "r²SCAN+rVV10 single point of a slab in our DFT code, 7 runs (42 to 106 atoms): 30 to 1,469 s each on 16 vCPUs (AMD EPYC, Intel Xeon)."]}